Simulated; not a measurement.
{"formula": "Sc6Rh5Ga", "space_group": "Immm", "property": "Bader charges", "method": {"name": "r²SCAN, with Bader's analysis of the density", "program": "our DFT code", "known_error": "In our tests on over 100 crystals, our DFT code's and VASP's mean charges of an element differed by 0.01 e in the median, and by about 0.3 e at most, in perchlorates, where our DFT code's match a calculation with all the electrons."}, "notes": ["Sites are numbered by element in the order of the structure's list, and are given only where an element's atoms differ by 0.05 e or more.", "A Bader charge is not an oxidation state: in a salt it's usually smaller, and in an alloy it also counts how the atoms share the space.", "Our own script averages the atoms' charges, and gives any maximum of the density on a bond between two like atoms of a non-metal or metalloid to those atoms.", "Electrons between the atoms, as in an electride, count as an atom's unless the density has a maximum there."], "structure": {"cell": {"a": 4.569, "b": 6.463, "c": 13.758}, "sites": [["Sc", "4g", 0, 0.2431, 0], ["Sc", "8l", 0, 0.2529, 0.3309], ["Rh", "2b", 0, 0.5, 0.5], ["Rh", "4i", 0, 0, 0.1669], ["Rh", "4j", 0.5, 0, 0.3341], ["Ga", "2c", 0.5, 0.5, 0]], "relaxed_in": "r²SCAN", "starting_structure": "a calculated one from the Alexandria database"}, "values": {"mean_charges_e": {"Sc": 1.56, "Rh": -1.67, "Ga": -1.03}, "charges_of_unlike_sites_e": {"Rh1": -1.72, "Rh2": -1.6, "Rh3": -1.7}, "mean_basin_volumes_Å3": {"Sc": 10.4, "Rh": 23.9, "Ga": 21.3}}, "ground_state": {"method": "r²SCAN", "program": "our DFT code", "energy_above_hull_meV_per_atom": 38, "magnetic_order": "none"}, "run_times": {"this_property": ["Our DFT code, r²SCAN single point with Bader charges (12 atoms, 480 k-points): 13 s on 16 vCPUs (AMD EPYC)."]}}